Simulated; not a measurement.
{"material": "amorphous Ti₀.₆Be₀.₄O₁.₁₆N₀.₂₉ on 4H-SiC", "family": "amorphous insulators on GaN and silicon carbide", "design": {"channel": "4H-SiC", "host": "Ti", "guest": "Be", "share": 0.4, "nitrogen": 0.2}, "what": "one cell of amorphous Ti₀.₆Be₀.₄O₁.₁₆N₀.₂₉", "formula": "Be19Ti29N14O56", "method": "Quenched from the melt with the learned potential PET-MAD, which also gave the vibrations, and relaxed with its cell in r²SCAN (our DFT code). The gap with vibrations is from one snapshot, so its difference from the gap at rest is noisy. A gap is at Γ. It passes over one filled level for every 20 anions, and up to as many empty ones that are spread over fewer than ten atoms. The optical permittivity is from r²SCAN in VASP.", "check_against_measurements": {"summary": "Barriers for holes were compared with 18 photoemission values from three groups, mostly of simple oxides on GaN. A change of insulator within one group's values was 0.63 eV off, against 1.03 eV for predicting no change, but among the metal oxides alone it was hardly better than predicting no change. Barriers for electrons failed the same check (1.6 eV off, no better than no change), and oxynitrides, the interface's own dipole and the other properties are unchecked.", "properties": {"barrier for holes": {"bar": "missed, with an error in a change of 0.63 eV, where 0.5 was allowed and predicting no change gives 1.03", "least_change_taken_as_resolved": "0.65 eV"}}, "failed": {"barrier for electrons": "an error in a change of 1.63 eV, against a bar of 0.50 and 1.60 for predicting no change"}}, "known_limit": "Against 12 measured cases on GaN and SiC, ten of this method's conduction edges were within about 0.8 eV, as often high as low. MgO's was about 3 eV too low, and that of an oxide of Al and Ti 1.5 eV too high. So a change in the barrier for electrons between insulators was no better than predicting none.", "caveats": ["By our own rule, a cell is partly crystallised if its cations' strongest Bragg peak is over half a perfect crystal's. Glassy ones have 0.15 to 0.4 of it, and some lie between.", "The hybrid's gaps of these glasses can miss those of real films by about 2 eV either way. Silica's is 9.9 eV against a measured 8.9 (Afanas'ev and Stesmans, 2000), and MgO's barriers on GaN are 2.3 eV for holes and 0.1 for electrons, against a measured 1.2 and 2.8 (Supardan and colleagues, 2019)."], "quench_ps": 15.0, "partly_crystallised": false, "density_g_cm3": 3.452, "optical_permittivity_zz": 5.192, "gap_ev": {"r2scan": 2.874, "hse06": 3.741, "dielectric_dependent_pbe0": 4.005, "dielectric_dependent_pbe0_with_vibrations": 4.012}, "cations": {"Be": {"anions_around": 3.842, "median_bond_angstrom": 1.638}, "Ti": {"anions_around": 5.483, "median_bond_angstrom": 1.963}}, "largest_force_left_ev_angstrom": 0.047, "structure_from_learned_potential": {"lattice_angstrom": [[10.862, 0.0, 0.0], [0.0, 10.862, 0.0], [0.0, 0.0, 10.862]], "sites_fractional": [["O", 0.0152, 0.1527, 0.3824], ["O", 0.3909, 0.3301, 0.5003], ["O", 0.9108, 0.3591, 0.9635], ["O", 0.6196, 0.3243, 0.2948], ["Ti", 0.3141, 0.0794, 0.0446], ["Ti", 0.761, 0.2309, 0.6645], ["Be", 0.3224, 0.3638, 0.3687], ["Ti", 0.65, 0.4499, 0.4501], ["O", 0.5587, 0.4937, 0.5872], ["Ti", 0.0189, 0.1382, 0.7041], ["O", 0.9762, 0.5918, 0.0795], ["Ti", 0.0826, 0.2589, 0.97], ["Ti", 0.7528, 0.9005, 0.0554], ["N", 0.5822, 0.5727, 0.326], ["Be", 0.6659, 0.1971, 0.3767], ["Ti", 0.7106, 0.6616, 0.2217], ["Be", 0.1286, 0.418, 0.3854], ["O", 0.1523, 0.6149, 0.9137], ["O", 0.4891, 0.3285, 0.0615], ["Be", 0.2899, 0.5524, 0.28], ["O", 0.9971, 0.4142, 0.4239], ["Be", 0.5094, 0.2627, 0.5782], ["O", 0.7317, 0.2263, 0.0211], ["Be", 0.1114, 0.8634, 0.6938], ["O", 0.0673, 0.7955, 0.1634], ["O", 0.5251, 0.8689, 0.7207], ["Be", 0.2798, 0.8266, 0.9123], ["Ti", 0.2229, 0.8573, 0.1937], ["O", 0.3402, 0.7227, 0.8129], ["O", 0.837, 0.5632, 0.2737], ["O", 0.1246, 0.4073, 0.0555], ["O", 0.6574, 0.6428, 0.8118], ["O", 0.0772, 0.3438, 0.8097], ["Be", 0.8987, 0.0688, 0.3909], ["O", 0.0298, 0.7406, 0.6716], ["O", 0.3578, 0.6813, 0.2719], ["N", 0.9791, 0.9697, 0.6793], ["O", 0.3801, 0.4247, 0.2447], ["O", 0.1977, 0.3044, 0.3125], ["Ti", 0.1274, 0.1591, 0.2624], ["Ti", 0.3868, 0.7837, 0.654], ["Ti", 0.5494, 0.4402, 0.1989], ["Ti", 0.9509, 0.9698, 0.8887], ["Ti", 0.5427, 0.978, 0.2617], ["N", 0.5844, 0.0656, 0.3953], ["O", 0.7568, 0.8031, 0.6214], ["O", 0.4099, 0.6567, 0.5397], ["O", 0.7948, 0.1379, 0.3161], ["Ti", 0.8636, 0.4628, 0.1111], ["N", 0.9134, 0.9248, 0.4209], ["Ti", 0.8379, 0.1637, 0.1524], ["Be", 0.9998, 0.278, 0.4837], ["Ti", 0.5513, 0.0081, 0.5563], ["N", 0.7828, 0.3727, 0.7662], ["O", 0.8606, 0.3299, 0.2009], ["O", 0.4474, 0.095, 0.1558], ["O", 0.2387, 0.8582, 0.6095], ["O", 0.6486, 0.7502, 0.052], ["Ti", 0.4786, 0.7333, 0.3753], ["Be", 0.3435, 0.6627, 0.1169], ["O", 0.1343, 0.8674, 0.8394], ["Ti", 0.9139, 0.8338, 0.5728], ["O", 0.0187, 0.1891, 0.1323], ["Ti", 0.298, 0.4032, 0.0698], ["O", 0.3119, 0.9757, 0.9113], ["O", 0.6829, 0.0635, 0.6602], ["N", 0.2449, 0.504, 0.4188], ["O", 0.1202, 0.253, 0.5748], ["O", 0.5501, 0.4573, 0.8772], ["Ti", 0.9783, 0.8036, 0.324], ["O", 0.4548, 0.5795, 0.0703], ["N", 0.692, 0.5182, 0.0961], ["N", 0.748, 0.9222, 0.8722], ["Ti", 0.4439, 0.311, 0.8546], ["Be", 0.2147, 0.3912, 0.7777], ["O", 0.842, 0.789, 0.1841], ["O", 0.7892, 0.5015, 0.5008], ["Be", 0.1145, 0.5547, 0.0491], ["O", 0.3153, 0.2881, 0.7424], ["O", 0.9277, 0.5601, 0.8136], ["N", 0.6648, 0.0235, 0.1317], ["O", 0.231, 0.5673, 0.1417], ["O", 0.3175, 0.4498, 0.9032], ["Be", 0.9064, 0.5335, 0.4162], ["Be", 0.9569, 0.7379, 0.0878], ["Ti", 0.2686, 0.1811, 0.5993], ["Be", 0.1903, 0.0092, 0.8381], ["Be", 0.9383, 0.4199, 0.8268], ["Be", 0.2728, 0.5891, 0.8326], ["O", 0.2542, 0.0861, 0.4434], ["O", 0.951, 0.6875, 0.438], ["N", 0.45, 0.8725, 0.5009], ["Ti", 0.3404, 0.4977, 0.556], ["Be", 0.7471, 0.0411, 0.7844], ["O", 0.4457, 0.1274, 0.6007], ["N", 0.0704, 0.0971, 0.8881], ["Ti", 0.5708, 0.1703, 0.0531], ["N", 0.2602, 0.2371, 0.0103], ["N", 0.8506, 0.1468, 0.8071], ["O", 0.3027, 0.7881, 0.0559], ["O", 0.1579, 0.8445, 0.3646], ["O", 0.9356, 0.7934, 0.9506], ["Be", 0.8105, 0.269, 0.899], ["Ti", 0.0195, 0.6868, 0.8375], ["O", 0.6509, 0.2718, 0.512], ["O", 0.2489, 0.5153, 0.6984], ["O", 0.4979, 0.1506, 0.9087], ["Ti", 0.2838, 0.9262, 0.4461], ["O", 0.8916, 0.0123, 0.0533], ["O", 0.6097, 0.8086, 0.294], ["Ti", 0.6449, 0.4694, 0.7388], ["Ti", 0.6744, 0.8069, 0.7654], ["Ti", 0.594, 0.6025, 0.9813], ["O", 0.3806, 0.9009, 0.2911], ["O", 0.5528, 0.3035, 0.7179], ["O", 0.2011, 0.0745, 0.704], ["O", 0.9, 0.2159, 0.5752], ["N", 0.2034, 0.0242, 0.1679]]}, "structure_after_r2scan": {"lattice_angstrom": [[10.996, 0.245, -0.06], [0.245, 10.92, 0.004], [-0.06, 0.004, 10.627]], "sites_fractional": [["O", 0.0133, 0.155, 0.3809], ["O", 0.3922, 0.3331, 0.4988], ["O", 0.9093, 0.3556, 0.9643], ["O", 0.6207, 0.3249, 0.2888], ["Ti", 0.3146, 0.0741, 0.0492], ["Ti", 0.7604, 0.2293, 0.665], ["Be", 0.3225, 0.3643, 0.3674], ["Ti", 0.6508, 0.4479, 0.4453], ["O", 0.556, 0.4949, 0.5806], ["Ti", 0.0193, 0.132, 0.6997], ["O", 0.9754, 0.5938, 0.0747], ["Ti", 0.0847, 0.2589, 0.9729], ["Ti", 0.7542, 0.8986, 0.0546], ["N", 0.5817, 0.5727, 0.3206], ["Be", 0.6643, 0.1962, 0.3741], ["Ti", 0.7067, 0.6641, 0.2189], ["Be", 0.1275, 0.4177, 0.3875], ["O", 0.1508, 0.6119, 0.9106], ["O", 0.4872, 0.3288, 0.0532], ["Be", 0.2881, 0.5531, 0.2792], ["O", 0.9973, 0.4166, 0.426], ["Be", 0.5084, 0.2634, 0.5756], ["O", 0.7341, 0.2246, 0.0277], ["Be", 0.1143, 0.8597, 0.6949], ["O", 0.0663, 0.794, 0.1634], ["O", 0.5276, 0.8647, 0.7274], ["Be", 0.2774, 0.8241, 0.9099], ["Ti", 0.2202, 0.8518, 0.195], ["O", 0.3429, 0.7154, 0.8137], ["O", 0.8369, 0.5661, 0.2722], ["O", 0.1208, 0.4068, 0.0625], ["O", 0.6601, 0.6396, 0.8068], ["O", 0.0799, 0.3495, 0.8139], ["Be", 0.8995, 0.0752, 0.3948], ["O", 0.0352, 0.7406, 0.6708], ["O", 0.3504, 0.6807, 0.2725], ["N", 0.9858, 0.9697, 0.6727], ["O", 0.3815, 0.4238, 0.2441], ["O", 0.2002, 0.3041, 0.3139], ["Ti", 0.1366, 0.156, 0.2724], ["Ti", 0.3908, 0.7837, 0.6563], ["Ti", 0.5491, 0.4454, 0.1928], ["Ti", 0.9496, 0.9781, 0.8969], ["Ti", 0.5393, 0.976, 0.2604], ["N", 0.5865, 0.0649, 0.3938], ["O", 0.7589, 0.8076, 0.6193], ["O", 0.4022, 0.6585, 0.5359], ["O", 0.7939, 0.1404, 0.315], ["Ti", 0.8666, 0.4687, 0.112], ["N", 0.9141, 0.9286, 0.4189], ["Ti", 0.8522, 0.1784, 0.1572], ["Be", 0.9984, 0.2806, 0.4845], ["Ti", 0.5523, 0.0083, 0.5558], ["N", 0.7784, 0.3699, 0.7669], ["O", 0.8664, 0.3385, 0.2086], ["O", 0.4455, 0.1009, 0.1588], ["O", 0.2419, 0.8599, 0.6125], ["O", 0.6529, 0.7495, 0.0483], ["Ti", 0.4732, 0.7366, 0.3739], ["Be", 0.3416, 0.6585, 0.115], ["O", 0.1411, 0.867, 0.8411], ["Ti", 0.9143, 0.8348, 0.5722], ["O", 0.0242, 0.1887, 0.1339], ["Ti", 0.293, 0.395, 0.076], ["O", 0.3151, 0.9726, 0.9124], ["O", 0.6822, 0.0647, 0.6587], ["N", 0.2396, 0.5043, 0.4169], ["O", 0.1183, 0.2526, 0.5753], ["O", 0.5422, 0.4664, 0.8715], ["Ti", 0.9776, 0.8041, 0.323], ["O", 0.4606, 0.5854, 0.0725], ["N", 0.6927, 0.5164, 0.0913], ["N", 0.7484, 0.9224, 0.8717], ["Ti", 0.4502, 0.3153, 0.8561], ["Be", 0.2153, 0.392, 0.7808], ["O", 0.8428, 0.7879, 0.1843], ["O", 0.7861, 0.5003, 0.4998], ["Be", 0.1141, 0.5533, 0.0477], ["O", 0.316, 0.2861, 0.7458], ["O", 0.9259, 0.5597, 0.8091], ["N", 0.6522, 0.0116, 0.1274], ["O", 0.2322, 0.5655, 0.1374], ["O", 0.315, 0.4458, 0.9083], ["Be", 0.9028, 0.5342, 0.4182], ["Be", 0.957, 0.739, 0.087], ["Ti", 0.2683, 0.183, 0.6056], ["Be", 0.1903, 0.0061, 0.8407], ["Be", 0.9418, 0.4204, 0.8287], ["Be", 0.2728, 0.5874, 0.8321], ["O", 0.2506, 0.0885, 0.4387], ["O", 0.9481, 0.6903, 0.4398], ["N", 0.4524, 0.8725, 0.504], ["Ti", 0.3388, 0.5009, 0.5539], ["Be", 0.7455, 0.0407, 0.7849], ["O", 0.4457, 0.1297, 0.5981], ["N", 0.069, 0.0971, 0.8902], ["Ti", 0.574, 0.1673, 0.0549], ["N", 0.2567, 0.232, 0.0185], ["N", 0.8492, 0.1411, 0.8098], ["O", 0.2977, 0.7835, 0.0542], ["O", 0.1586, 0.8457, 0.3688], ["O", 0.9378, 0.7975, 0.9484], ["Be", 0.8105, 0.2676, 0.9007], ["Ti", 0.016, 0.6832, 0.8357], ["O", 0.6498, 0.27, 0.5097], ["O", 0.2488, 0.5127, 0.6982], ["O", 0.5072, 0.1516, 0.9047], ["Ti", 0.2821, 0.9276, 0.4477], ["O", 0.8881, 0.0149, 0.0583], ["O", 0.6063, 0.8047, 0.2938], ["Ti", 0.6417, 0.4713, 0.7349], ["Ti", 0.6786, 0.8053, 0.767], ["Ti", 0.5931, 0.606, 0.9767], ["O", 0.3802, 0.8952, 0.2908], ["O", 0.5537, 0.3053, 0.7161], ["O", 0.2024, 0.075, 0.7062], ["O", 0.8994, 0.2165, 0.5738], ["N", 0.2042, 0.0201, 0.1709]]}, "run_times": ["r²SCAN and HSE06 on the channel's crystal in our DFT code (8 atoms): 8 s on 16 vCPUs (Intel Xeon).", "melt, quench and vibrations of the glass with PET-MAD, 6 runs (118 atoms): 3,501 to 4,304 s each on 4 vCPUs (AMD EPYC).", "r²SCAN relaxation of the glass in our DFT code, 6 runs (118 atoms): 172 to 465 s each on 16 vCPUs (AMD EPYC, Intel Xeon).", "levels of the glass in our DFT code, once with HSE06 and twice with dielectric-dependent PBE0, 6 runs (118 atoms): 264 to 665 s each on 16 vCPUs (AMD EPYC, Intel Xeon).", "melt and quench of the insulator on the channel with PET-MAD, 10 runs (289 atoms): 731 to 1,767 s each on 16 vCPUs (AMD EPYC, Intel Xeon).", "r²SCAN relaxation of the stack in our DFT code, 10 runs (385 atoms): 224 to 395 s each on 16 vCPUs (Intel Xeon)."]}